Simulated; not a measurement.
{"formula": "LaNi3Pt2", "space_group": "P6/mmm", "property": "electric field gradients and quadrupole couplings", "method": {"name": "r²SCAN", "program": "our DFT code", "known_error": "These runs use our DFT code's usual PAW data, as the ground state did."}, "notes": ["The gradients are for atoms at rest. Vzz is the tensor's principal value of largest size. A coupling is the size of eQVzz/h, for the isotope's tabulated quadrupole moment Q (Stone, IAEA, INDC(NDS)-0833, 2021).", "Spin–orbit coupling is left out, which can move the gradients at and beside Pt. In our tests it moved some heavy elements' by next to nothing, and Bi's in Bi₂Se₃ by over half.", "We haven't compared a gradient at Pt with measurement, so the known error doesn't cover it.", "The gradients are those of the magnetic state, whose order, uneven filling of the orbitals or slight distortion can give a site a gradient or an asymmetry that the structure's symmetry forbids. Where it makes a site's atoms differ, the largest is given. An NQR line leaves out the hyperfine field of that order, which would split it.", "The remaining notes are on the crystal's structure and ground state.", "r²SCAN can give a metal moments that are too large, or that the real one lacks, and can choose the wrong order."], "caution": "Some of these results are doubtful; see the notes after them.", "structure": {"cell": {"a": 5.195, "c": 4.159}, "sites": [["La", "1a", 0, 0, 0], ["Ni", "3g", 0.5, 0, 0.5], ["Pt", "2c", "1/3", "2/3", 0]], "relaxed_in": "r²SCAN", "starting_structure": "a calculated one from the Open Quantum Materials Database"}, "values": {"sites": {"La": {"Vzz_1e21_V_per_m2": 17.4, "asymmetry": 0.0, "isotope": "139La", "quadrupole_coupling_size_MHz": 86.8, "highest_NQR_line_MHz": 18.6}, "Ni": {"Vzz_1e21_V_per_m2": 1.74, "asymmetry": 0.63, "isotope": "61Ni", "quadrupole_coupling_size_MHz": 6.81, "highest_NQR_line_MHz": 3.62}, "Pt": {"Vzz_1e21_V_per_m2": -20.6, "asymmetry": 0.0, "Vzz_axis": "along c"}}}, "ground_state": {"method": "r²SCAN", "program": "our DFT code", "energy_above_hull_meV_per_atom": 92, "magnetic_order": "ferromagnetic"}, "notes_on_the_results": {"notes": ["By Löwdin's projections in our DFT code, Pt's d orbitals hold 9.04 electrons, and dxy + dx²−y² − (dxz + dyz)/2 − dz² is +0.11, with z along the axis of Vzz. These counts move charge from anions to cations, so they compare only between sites with like neighbours, and to about 0.03 electron. A positive imbalance makes Vzz more positive, but uneven p orbitals, which aren't counted, often outweigh it.", "The gradient at Pt is what is left of large parts that cancel.", "The gradient at Ni is less sure than the known error says. In our repeats of gradients over 0.3 × 10²¹ V/m² that passed our other checks, our DFT code's and VASP's sizes differed by over a quarter at 17 of 48 sites of Ni, against 4% of the sites of most other elements.", "At La and Ni, a coarser mesh of k-points may change the gradient by up to a quarter, or by 0.04 × 10²¹ V/m² where it is small.", "The remaining notes are on the crystal's structure and ground state.", "The crystal lies 92 meV per atom above another structure of this formula, one built by analogy with a form of LaNi₃Rh₂, in space group Cmmm."]}, "run_times": {"this_property": ["Our DFT code, r²SCAN single point with electric field gradients (6 atoms, 5,120 k-points, spin-polarised): 4.3 min on 4 vCPUs (Intel Xeon).", "Our DFT code, r²SCAN single point with electric field gradients on a coarser k-mesh as a check (6 atoms, 2,160 k-points, spin-polarised): 56 s on 4 vCPUs (Intel Xeon).", "Our DFT code, r²SCAN single point (6 atoms, 1,200 k-points, spin-polarised): 2.2 min on 4 vCPUs (Intel Xeon).", "Together these used 30 vCPU-minutes."]}}